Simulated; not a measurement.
{"formula": "Y5Ru2In2", "space_group": "Cmce", "property": "Mössbauer parameters", "of": {"nucleus": "99Ru"}, "method": {"name": "r²SCAN", "program": "dft", "known_error": "In our tests its isomer shifts missed 11 measured ones by 0.06 mm/s on average, of a range of 1.9."}, "notes": ["The parameters are for atoms at rest. Velocities are for the γ ray of 89.4 keV. The coupling is eQVzz, for the excited level's tabulated quadrupole moment Q of +231 mb (Stone, IAEA, INDC(NDS)-0833, 2021).", "The isomer shift is against Ru metal, from the density at the nucleus by a straight line that is fitted to the measured shifts of 11 sites. Four of those are complex ions, which we calculated in salts of our own choice. We haven't compared this nucleus's calculated couplings with measured ones.", "Spin–orbit coupling is left out, which can move the gradients at and beside In. In our tests it moved some heavy elements' by next to nothing, and Bi's in Bi₂Se₃ by over half."], "structure": {"cell": {"a": 16.473, "b": 7.459, "c": 7.531}, "sites": [["Y", "4a", 0, 0, 0], ["Y", "16g", 0.12, 0.1847, 0.3178], ["Ru", "8f", 0, 0.1135, 0.6183], ["In", "8d", 0.2255, 0, 0]], "relaxed_in": "r²SCAN", "starting_structure": "a calculated one from the Alexandria database"}, "values": {"sites": {"Ru": {"isomer_shift_mm_per_s": 0.22, "quadrupole_coupling_mm_per_s": 0.33, "Vzz_1e21_V_per_m2": 4.32, "asymmetry": 0.39, "Vzz_axis": "towards a neighbouring Ru"}}}, "ground_state": {"method": "r²SCAN", "program": "dft", "energy_above_hull_meV_per_atom": 86, "magnetic_order": "none"}, "notes_on_the_results": {"notes": ["By Löwdin's projections, Ru's d orbitals hold 7.55 electrons, and dxy + dx²−y² − (dxz + dyz)/2 − dz² is +0.15, with z along the axis of Vzz. These counts move charge from anions to cations, so they compare only between sites with like neighbours, and to about 0.03 electron. A positive imbalance makes Vzz more positive, but uneven p orbitals, which aren't counted, often outweigh it."]}, "run_times": {"this_property": ["r²SCAN single point with electric field gradients, 2 runs (18 atoms): 26 s (400 k-points) and 28 s (200 k-points) on 16 vCPUs (Intel Xeon).", "r²SCAN single point (18 atoms, 200 k-points): 30 s on 16 vCPUs (Intel Xeon).", "Together these used 22 vCPU-minutes."]}}